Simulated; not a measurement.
{"formula": "Ba5Au2Sn", "space_group": "I4/mcm", "property": "Mössbauer parameters", "of": {"nucleus": "197Au"}, "method": {"name": "r²SCAN", "program": "dft", "known_error": "Those of linear gold(I) were 11 to 38% too small, and those of square-planar gold(III) up to 1.9 mm/s off, most of all where the measured one is near zero. These runs use the DFT code's usual PAW data, as the ground state did."}, "notes": ["The hyperfine field rests on the calculated magnetic order, leaves out its orbital and dipolar parts, which can be as large, and isn't given as a value. It has hardly been tested at this nucleus, and may be several times off.", "Spin–orbit coupling is left out, which can move the gradients at and beside Au and Sn. In our tests it moved some heavy elements' by next to nothing, and Bi's in Bi₂Se₃ by over half.", "The gradients are those of the magnetic state, whose order, uneven filling of the orbitals or slight distortion can give a site a gradient or an asymmetry that the structure's symmetry forbids.", "Where the asymmetry is near 1, the signs and Vzz's axis say little.", "The line was fitted to shifts from −1.47 to +2.45 mm/s, so one outside that range may be further off."], "caution": "The crystal's structure or ground state is in some doubt; see the notes after the results.", "structure": {"cell": {"a": 8.943, "c": 15.824}, "sites": [["Ba", "4c", 0, 0, 0], ["Ba", "16l", 0.1698, 0.6698, 0.1411], ["Au", "8h", 0.3782, 0.8782, 0], ["Sn", "4a", 0, 0, 0.25]], "relaxed_in": "r²SCAN", "starting_structure": "a calculated one from the Alexandria database"}, "values": {"sites": {"Au": {"isomer_shift_mm_per_s": null, "quadrupole_splitting_mm_per_s": 1.96, "Vzz_1e21_V_per_m2": 16.3, "asymmetry": 0.94, "Vzz_axis": "along c", "contact_hyperfine_field_T": null}}}, "ground_state": {"method": "r²SCAN", "program": "dft", "energy_above_hull_meV_per_atom": 27, "magnetic_order": "ferromagnetic", "kind_of_order_is_decided_in_this_method": false}, "notes_on_the_results": {"notes": ["The parameters are for atoms at rest. Velocities are for the γ ray of 77.3 keV. The splitting has the sign of eQVzz, for the ground level's tabulated quadrupole moment Q of +547 mb (Stone, IAEA, INDC(NDS)-0833, 2021).", "At Au the isomer shift comes out as +6.82 mm/s.", "At Au the calculation gives a contact hyperfine field of +16.5 T, counted as positive along the crystal's net spin moment.", "By Löwdin's projections in the DFT code, Au's d orbitals hold 9.70 electrons, and dxy + dx²−y² − (dxz + dyz)/2 − dz² is −0.01, with z along the axis of Vzz. These counts move charge from anions to cations, so they compare only between sites with like neighbours, and to about 0.03 electron. A positive imbalance makes Vzz more positive, but uneven p orbitals, which aren't counted, often outweigh it.", "The isomer shift is against a source in Pt, from the density at the nucleus by a straight line that is fitted to the measured shifts of 12 sites. It misses those by nearly a fifth of their range, so the shift isn't given as a value.", "The remaining notes are on the crystal's structure and ground state.", "The magnetic order is undecided, since no order with opposed spins was tried. DFT often gives a metal weak moments that the real one lacks, so this one's may not be real."]}, "run_times": {"this_property": ["r²SCAN single point with electric field gradients (16 atoms, 288 k-points, spin-polarised): 2.3 min on 16 vCPUs (Intel Xeon).", "r²SCAN single point with electric field gradients on a coarser k-mesh as a check (16 atoms, 144 k-points, spin-polarised): 2.3 min on 4 vCPUs (Intel Xeon).", "r²SCAN single point (16 atoms, 144 k-points, spin-polarised): 76 s on 16 vCPUs (AMD EPYC).", "Together these used 66 vCPU-minutes."]}}